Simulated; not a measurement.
{"formula": "Ra2PrBiO6", "space_group": "R-3", "property": "refractive index and optical absorption", "method": {"name": "r²SCAN by independent particles, moved to HSE06's gap, without excitons, local fields, phonons or spin–orbit coupling", "program": "our DFT code", "known_error": "We have no test with 4f electrons held in the core, and in our tests on 54 other crystals with direct gaps over 1.2 eV, it missed the refractive index measured below the gap by 3% on average."}, "notes": ["If p, d or f levels of Bi form a band edge, spin–orbit coupling mixes them, which can brighten a weak or forbidden transition, though not one that parity forbids. The 4f electrons of Pr are held in the core, so every transition from or to them is missing, and the real crystal can absorb light below these onsets.", "The onsets share the error of HSE06's gap. In our tests on six semiconductors with 4f electrons in the core, HSE06's gap was narrower than the measured one, mostly an edge of absorption, by 0.35 eV on average and by up to 0.6.", "Coordinates of k are in the reciprocal axes of the conventional cell.", "The remaining notes are on the crystal's structure and ground state.", "Nearly all the compounds of Ra from which the hull is built are copies of like elements' compounds, so a missing competing phase is likelier than usual.", "Pr is calculated as trivalent, with its 4f electrons held in the core, so their moment and levels are left out. Its PAW file is pslibrary's, regenerated with an added f projector that was set by agreement with VASP.", "Pr's filled 4f level can really lie above the anions' bands, and narrow the gap greatly.", "The gap in r²SCAN is usually too narrow, unless a real 4f level lies inside it.", "The ground state's values with spin–orbit coupling are our DFT code's without it, plus the changes that VASP finds in r²SCAN, since our DFT code can't add it with our PAW files that hold 4f electrons in the core."], "structure": {"cell": {"a": 6.288, "c": 15.297}, "sites": [["Ra", "6c", 0, 0, 0.2507], ["Pr", "3a", 0, 0, 0], ["Bi", "3b", 0, 0, 0.5], ["O", "18f", 0.0195, 0.4708, 0.246]], "relaxed_in": "r²SCAN", "starting_structure": "a guess, made by putting other elements into another crystal's structure, with its cell estimated from like compounds, by learned potentials and a fit to DFT's volumes"}, "values": {"refractive_index_at_long_wavelengths": 2.05, "electronic_permittivity": 4.2, "refractive_index_at_589_nm": 2.11, "refractive_index_at_589_nm_by_polarisation": {"across c": 2.11, "along c": 2.1}, "birefringence_at_long_wavelengths": 0.011, "birefringence_at_589_nm": 0.012, "abbe_number": 24, "onset_of_direct_absorption_at_1_per_μm_eV": 4.12, "onset_above_band_gap_eV": 0.51, "onset_of_direct_absorption_at_10_per_μm_eV": 4.36, "direct_absorption_at_589_nm_per_μm": 0, "efficiency_of_an_ideal_solar_cell_0.5_μm_thick_by_direct_absorption_percent": 0.1}, "ground_state": {"method": "r²SCAN", "program": "our DFT code", "energy_above_hull_meV_per_atom": 0, "magnetic_order_without_4f_moments": "none"}, "repeats": [{"of": "an absorption spectrum", "report": ["Optical spectrum by independent particles, in VASP with r²SCAN, on the structure that r²SCAN relaxed in our DFT code, without excitons, local fields, phonons or spin–orbit coupling. It takes from our DFT code what the highest bands add to ε₁. VASP's own direct gap at our DFT code's k-point is 2.64 eV, against 2.65 in our DFT code. VASP's spectrum is moved to the first run's gaps in HSE06, which weren't repeated here.", "It gives: Kane energy of the transition across the least direct gap, 0.00 eV; photon energy at which absorption reaches 1 per μm, 4.17 eV; height of the onset of absorption above the band gap, 0.56 eV; absorption coefficient at 589 nm, 0.00 per μm; spread of the onset of absorption between polarisations, 0.02 eV; refractive index at 589 nm, 2.10; birefringence at 589 nm, 0.012; electronic permittivity by independent particles, 4.17; Abbe number, 24.8; long-wave birefringence by independent particles, 0.011; limiting solar efficiency of a film 500 nm thick, 0.1%.", "The f projector that our DFT code uses for Pr was set by agreement with VASP, so the two codes aren't wholly independent here."]}], "notes_on_the_results": {"notes": ["Every transition is moved up by 1.02 eV, which makes the least direct gap 3.67 eV, as in HSE06. The band gap in HSE06 is 3.61 eV, and without phonons nothing is absorbed between the two.", "The transition across r²SCAN's least direct gap, at the zone-boundary point k = (0, 0.5, 1), is forbidden or nearly so: its Kane energy 2|p|²/m is under 0.01 eV. The first transition at that point whose mean Kane energy is 1 eV or more lies 0.81 eV higher.", "Direct absorption that is under 1 per μm, but can still matter in a thick piece, begins at the least direct gap of 3.67 eV.", "The polarisations' onsets lie close together: their spread, from where one reaches 1 per μm to where all do, is 0.01 eV.", "Up to 11 eV, the mean ε₂, smoothed by 0.1 eV, has peaks of 5.3 at 4.8 eV and 6.5 at 8.1 eV."]}, "run_times": {"this_property": ["Our DFT code, HSE06 single point with band energies (10 atoms, 4×4×4 k-mesh, bands at 2 k-points): 2.4 min on 16 vCPUs (Intel Xeon).", "Our DFT code, r²SCAN single point with independent-particle optics, 2 runs (10 atoms, 98 k-points): 21 s (1 k-point for the optics, 33 empty bands) and 7.2 min (51 empty bands, k·p interpolation between the k-points) on 4 vCPUs (Intel Xeon).", "Together these used 69 vCPU-minutes."]}}